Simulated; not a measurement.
{"formula": "Rb2UHfO6", "space_group": "Fm-3m", "property": "spin–orbit splittings at the band edges", "method": {"name": "r²SCAN with spin–orbit coupling", "program": "dft", "known_error": "In our tests on 11 semiconductors with no atom heavier than tellurium, r²SCAN's split-off energies were typically 5% under the measured ones (in Carrier and Wei, arXiv:cond-mat/0403409), while its gaps are usually too narrow, and its spin splittings have had only one test against measurement (Sakano et al., arXiv:1205.3005)."}, "notes": ["The bands, and so the gap, were made self-consistent with spin–orbit coupling, with no atom moved.", "The crystal has an inversion, which with time reversal keeps every level twofold, so no band's spins are split.", "The remaining notes are on the crystal's structure and ground state.", "Where empty 5f levels set the gap, that in r²SCAN can be far narrower than a hybrid functional's, and we haven't tested it against measurement.", "With spin–orbit coupling a gap in r²SCAN is usually too narrow, so it needn't be nearer the real one than the gap without."], "values": {"r²SCAN_gap_without_the_coupling_eV": 2.19, "r²SCAN_gap_with_the_coupling_eV": 1.9, "valence_top_at": "W", "conduction_bottom_at": "L", "valence_spin_splitting_meV": 0, "valence_spin_splitting_coefficient_α_eV_Å": 0, "conduction_spin_splitting_meV": 0, "conduction_spin_splitting_coefficient_α_eV_Å": 0}, "structure": {"cell": {"a": 8.419}, "sites": [["Rb", "8c", 0.25, 0.25, 0.25], ["U", "4a", 0, 0, 0], ["Hf", "4b", 0.5, 0.5, 0.5], ["O", "24e", 0.2497, 0, 0]], "relaxed_in": "r²SCAN", "starting_structure": "a calculated one from the Alexandria database"}, "ground_state": {"method": "r²SCAN", "program": "dft", "energy_above_hull_meV_per_atom": 30, "magnetic_order": "none"}, "notes_on_the_results": {"notes": ["Without the coupling, neither edge is a threefold level that lies clear of the other bands, so no split-off energy is given."]}, "run_times": {"this_property": ["r²SCAN+SOC single point with band energies (10 atoms, 4×4×4 k-mesh, with a search for the band edges over many further k-points): 10 s on 16 vCPUs (Intel Xeon)."]}}